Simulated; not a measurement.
{"formula": "YCuW2O8", "space_group": "P-1", "property": "refractive index and optical absorption", "method": {"name": "r²SCAN by independent particles, moved to HSE06's gap, without excitons, local fields, phonons or spin–orbit coupling", "program": "dft", "known_error": "In our tests on 54 crystals with direct gaps over 1.2 eV, it missed the refractive index measured below the gap by 3% on average, while Abbe numbers were about a quarter too high, and absorption near the edge was often only half the measured."}, "notes": ["If p, d or f levels of W form a band edge, spin–orbit coupling mixes them, which can brighten a weak or forbidden transition, though not one that parity forbids, and can shrink the spread between polarisations.", "The onsets share the error of HSE06's gap. In our tests on 25 oxides of early transition metals to which it gave 2 to 4 eV, HSE06 missed the measured gap, mostly an edge of absorption, by 0.4 eV on average, and was usually too wide.", "Coordinates of k are in the reciprocal axes of the conventional cell.", "The remaining notes are on the crystal's structure and ground state.", "A real form can lie above another if it is made at high pressure or temperature. DFT can also misrank two forms, as r²SCAN puts rutile above anatase, and hcp Co above bcc.", "r²SCAN binds monovalent Cu in oxides too weakly against divalent Cu and the metal, by about 0.1 eV for each Cu atom in our test against measurement. So it makes Cu₂O unstable against CuO and Cu, though the real one is stable.", "r²SCAN puts Cu's and Ag's filled d levels too high, so such a compound's gap is typically 0.8 to 1.5 eV too narrow, and can close."], "values": {"refractive_index_at_long_wavelengths": 2.23, "electronic_permittivity": 4.97, "refractive_index_at_589_nm": 2.38, "refractive_index_at_589_nm_by_polarisation": {"at 8° from c": 2.13, "nearly perpendicular to the bc plane": 2.41, "at 28° from b": 2.56}, "birefringence_at_long_wavelengths": 0.297, "birefringence_at_589_nm": 0.429, "abbe_number": null, "onset_of_direct_absorption_at_1_per_μm_eV": 2.59, "onset_above_band_gap_eV": 0.21, "onset_of_direct_absorption_at_10_per_μm_eV": 3.06, "direct_absorption_at_589_nm_per_μm": 0, "efficiency_of_an_ideal_solar_cell_0.5_μm_thick_by_direct_absorption_percent": 9.4}, "structure": {"cell": {"a": 4.999, "b": 6.013, "c": 6.038, "alpha": 109.63, "beta": 91.91, "gamma": 113.15}, "sites": [["Y", "1a", 0, 0, 0], ["Cu", "1f", 0.5, 0, 0.5], ["W", "2i", 0.2438, 0.4798, 0.6713], ["O", "2i", 0.0068, 0.2549, 0.7867], ["O", "2i", 0.0324, 0.6935, 0.6685], ["O", "2i", 0.4569, 0.2957, 0.5241], ["O", "2i", 0.4906, 0.2663, 0.0717]], "relaxed_in": "r²SCAN", "starting_structure": "a calculated one from the Materials Project"}, "ground_state": {"method": "r²SCAN", "program": "dft", "energy_above_hull_meV_per_atom": 21, "magnetic_order": "none"}, "notes_on_the_results": {"notes": ["Every transition is moved up by 1.07 eV, which makes the least direct gap 2.58 eV, as in HSE06. The band gap in HSE06 is 2.38 eV, and without phonons nothing is absorbed between the two.", "The transition across r²SCAN's least direct gap, at the zone-boundary point k = (0, 0.5, −0.5), is weak: its Kane energy 2|p|²/m is 0.08 eV, as a mean over polarisations. No transition at that point up to 3.0 eV higher has a mean Kane energy of 1 eV.", "Some polarisation reaches 1 per μm at 2.58 eV, and at 2.93 eV all of them do, a spread of 0.35 eV.", "Up to 10 eV, the mean ε₂, smoothed, has peaks of 4.1 at 3.7 eV and 6.9 at 6.7 eV.", "The mean index rises by 0.2131 from 656 to 486 nm, for an Abbe number of 6.5, which doesn't count, since the crystal absorbs at or near those wavelengths.", "Sunlight (AM1.5G) offers 7.8 mA/cm² above the band gap of 2.38 eV, of which a film 500 nm thick on a mirror, with no reflection at its front, absorbs 4.9. With only the radiative loss of a perfect absorber with that gap, a film's efficiency would be 9.4%.", "The remaining notes are on the crystal's structure and ground state.", "Another structure of this formula, a measured one (COD 2002699) in space group P2/c, lies 6 meV per atom below the crystal."]}, "run_times": {"this_property": ["HSE06 single point with band energies (12 atoms, 120 k-points, bands at 4 k-points): 1.7 min on 16 vCPUs (Intel Xeon).", "r²SCAN single point with independent-particle optics, 2 runs (12 atoms, 120 k-points): 20 s (1 k-point for the optics, 33 empty bands) and 5.4 min (50 empty bands) on 4 vCPUs (AMD EPYC).", "Together these used 50 vCPU-minutes."]}}